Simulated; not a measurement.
{"formula": "Cu2MoS4", "space_group": "I-42m", "property": "orbital make-up of the electronic states", "method": {"name": "r²SCAN+rVV10, with Löwdin's projections of the states", "program": "our DFT code", "known_error": "In our tests on 61 crystals, our DFT code and VASP agreed within 0.05 eV on a centre and 1 point on a share nine times in ten, but another choice of orbitals often changes a share by 10 to 60% of itself, and typically moves a centre by 0.1 eV, or by 0.3 for an early metal's d and 0.7 for a metal's p."}, "notes": ["Our DFT code projects the states on free atoms' orbitals, made orthogonal by Löwdin's method, and our own script averages over energy, so counts and shares are approximate.", "A shell's centre is the mean energy of the middle 80% of its filled states, over all its element's atoms, and its marks are the means around their 10% and 90% points. Its count includes its share of the bonds, so a formally empty shell has one too.", "Energies are from the valence-band top, and states are counted down to −12 eV, or −17 for Mo 4d and S 3p. A shell may have gaps between its marks, so its centre is a mean and needn't be a level. Weight in a distant band can pull a mark far out, and the centre too.", "The shares of the highest filled and the lowest empty state are means over any states that are degenerate with them. Those within 0.3 eV can differ, since a flatter band nearby can outweigh that state.", "The rest of the states lies in shells that aren't named, such as most elements' outer s, or in no orbital, as between the atoms. Most metals' empty p shells aren't projected on, so their neighbours' counts and shares take in part of that weight.", "The remaining notes are on the crystal's structure and ground state.", "r²SCAN+rVV10 puts Cu's and Ag's filled d levels too high, so such a compound's gap is typically 0.6 to 1.1 eV too narrow, and can close."], "structure": {"cell": {"a": 5.367, "c": 10.085}, "sites": [["Cu", "4c", 0, 0.5, 0], ["Mo", "2a", 0, 0, 0], ["S", "8i", 0.24, 0.24, 0.1277]], "relaxed_in": "r²SCAN+rVV10", "starting_structure": "a calculated one, made by putting other elements into a structure from the Materials Project or the Crystallography Open Database and relaxing it with the learned potential PET-OMat"}, "values": {"filled_shells": {"Cu 3d": {"electrons_per_atom": 9.6, "centre_eV": -2.6, "lower_mark_eV": -4.3, "upper_mark_eV": -1.1}, "Mo 4d": {"electrons_per_atom": 5.1, "centre_eV": null, "lower_mark_eV": null, "upper_mark_eV": -1.7}, "S 3p": {"electrons_per_atom": 4.5, "centre_eV": -3.27, "lower_mark_eV": -5.2, "upper_mark_eV": -0.7}}, "shares_within_0.3_eV_of_the_valence_band_top_percent": {"S 3p": 65, "Cu 3d": 31, "Mo 4d": 1, "the rest": 2}, "shares_within_0.3_eV_of_the_conduction_band_bottom_percent": {"Mo 4d": 52, "S 3p": 31, "Cu 3d": 11, "the rest": 6}, "shares_of_the_highest_filled_state_percent": {"S 3p": 71, "Cu 3d": 27, "Mo 4d": 1, "the rest": 2}, "shares_of_the_lowest_empty_state_percent": {"Mo 4d": 55, "S 3p": 25, "Cu 3d": 8, "the rest": 11}}, "ground_state": {"method": "r²SCAN+rVV10", "program": "our DFT code", "energy_above_hull_meV_per_atom": 69, "magnetic_order": "none"}, "notes_on_the_results": {"notes": ["Part of Mo 4d lies far down, among the s bands, which pull its lower mark down to −8.7 eV, and can pull its centre too, which comes out at −3.90 eV, so neither is given as a value."]}, "run_times": {"this_property": ["Our DFT code, r²SCAN+rVV10 single point with density of states (7 atoms, 6×6×6 k-mesh, 12×12×12 k-mesh for the density of states): 17 s on 16 vCPUs (AMD EPYC)."]}}